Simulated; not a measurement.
{"formula": "Tb5Tl3", "space_group": "P6_3/mcm", "property": "orbital make-up of the electronic states", "method": {"name": "r²SCAN, with Löwdin's projections of the states", "program": "our DFT code", "known_error": "In our tests on 61 crystals, our DFT code and VASP agreed within 0.05 eV on a centre and 1 point on a share nine times in ten, but another choice of orbitals often changes a share by 10 to 60% of itself, and typically moves a centre by 0.1 eV, or by 0.3 for an early metal's d and 0.7 for a metal's p."}, "notes": ["Our DFT code projects the states on free atoms' orbitals, made orthogonal by Löwdin's method, and our own script averages over energy, so counts and shares are approximate.", "A shell's centre is the mean energy of the middle 80% of its filled states, over all its element's atoms, and its marks are the means around their 10% and 90% points. Its count includes its share of the bonds, so a formally empty shell has one too.", "Energies are from the Fermi level, and states are counted down to −17 eV. A shell may have gaps between its marks, so its centre is a mean and needn't be a level. Weight in a distant band can pull a mark far out, and the centre too.", "Densities of states are of both spins, and are converged to about 5%, except beside narrow peaks and in dips. Those at the Fermi level are averaged over about 0.1 eV, so beside a steep edge they take in its tail.", "The rest of the states lies in shells that aren't named, such as most elements' outer s, or in no orbital, as between the atoms. Most metals' empty p shells aren't projected on, so their neighbours' counts and shares take in part of that weight.", "The d shell of Tb is wide enough to take in part of the neighbours' states, so its weight in the filled states and at the Fermi level can be too high.", "These states are calculated without spin–orbit coupling, which would split Tl 6p.", "The remaining notes are on the crystal's structure and ground state.", "A real form can lie above another if it is made at high pressure or temperature. DFT can also misrank two forms, as r²SCAN puts rutile above anatase, and hcp Co above bcc.", "Tb is calculated as trivalent, with its 4f electrons held in the core, so their moment and levels are left out. Its PAW file is pslibrary's, regenerated with an added f projector that was set by agreement with VASP.", "The ground state's values with spin–orbit coupling are our DFT code's without it, plus the changes that VASP finds in r²SCAN, since our DFT code can't add it with our PAW files that hold 4f electrons in the core."], "caution": "The crystal's structure or ground state is in some doubt; see the notes after the results.", "structure": {"cell": {"a": 8.998, "c": 6.693}, "sites": [["Tb", "4d", "1/3", "2/3", 0], ["Tb", "6g", 0.2367, 0, 0.25], ["Tl", "6g", 0.5972, 0, 0.25]], "relaxed_in": "r²SCAN", "starting_structure": "a measured one from the Crystallography Open Database"}, "values": {"filled_shells": {"Tb 5d": {"electrons_per_atom": 1.9, "centre_eV": -1.27, "lower_mark_eV": -5.6, "upper_mark_eV": -0.1}, "Tl 6s": {"electrons_per_atom": 1.3, "centre_eV": -6.66, "lower_mark_eV": -7.5, "upper_mark_eV": -4.7}, "Tl 6p": {"electrons_per_atom": 2.5, "centre_eV": -1.29, "lower_mark_eV": -3.3, "upper_mark_eV": -0.2}}, "states_at_the_fermi_level_per_eV_per_atom": 1.13, "mean_states_per_eV_per_atom_in_ranges_from_the_fermi_level": {"−1.5 to 0 eV": 1.0, "−0.3 to 0 eV": 1.45, "0 to 0.3 eV": 0.69, "0 to 1.5 eV": 0.73}, "shares_at_the_fermi_level_percent": {"Tb 5d": 60, "Tl 6p": 34, "Tl 6s": 1, "the rest": 5}, "states_at_the_fermi_level_per_eV_per_atom_of_its_element": {"Tb 5d": 1.09, "Tl 6s": 0.02, "Tl 6p": 1.02}}, "ground_state": {"method": "r²SCAN", "program": "our DFT code", "energy_above_hull_meV_per_atom": 19, "magnetic_order_without_4f_moments": "none"}, "notes_on_the_results": {"notes": ["Within 1.5 eV of the Fermi level the density of states, per eV and atom and averaged over about 0.1 eV, is highest (1.57) at −0.15 eV. It stays above half of that from −0.83 to +0.13 eV. Within 1.5 eV of the Fermi level it is lowest (0.43) at +0.40 eV.", "The remaining notes are on the crystal's structure and ground state.", "Another structure of this formula, one from the Materials Project in space group I4/mcm, lies 14 meV per atom below the crystal.", "Its lanthanide's own metal may have a lower magnetic order or stacking than we have counted, which could raise the energy above the hull slightly.", "In r²SCAN the crystal came out without moments, but a metal with much Tb can have a lower state with weak 5d moments, as the element has. Its formation energy, and any height above the hull, would then be slightly too high."]}, "run_times": {"this_property": ["Our DFT code, r²SCAN single point with density of states (16 atoms, 150 k-points, 810-point k-mesh for the density of states): 38 s on 16 vCPUs (AMD EPYC)."]}}